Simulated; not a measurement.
{"formula": "LaYMo2Si2C", "space_group": "Cm", "property": "Bader charges", "method": {"name": "r²SCAN, with Bader's analysis of the density", "program": "our DFT code", "known_error": "In our tests on over 100 crystals, our DFT code's and VASP's mean charges of an element differed by 0.01 e in the median, and by about 0.3 e at most, in perchlorates, where our DFT code's match a calculation with all the electrons."}, "notes": ["A Bader charge is not an oxidation state: in a salt it's usually smaller, and in an alloy it also counts how the atoms share the space.", "Our own script averages the atoms' charges, and gives any maximum of the density on a bond between two like atoms of a non-metal or metalloid to those atoms.", "Electrons between the atoms, as in an electride, count as an atom's unless the density has a maximum there."], "structure": {"cell": {"a": 11.238, "b": 3.909, "c": 7.326, "beta": 126.16}, "sites": [["La", "2a", 0, 0, 0], ["Y", "2a", 0.1509, 0, 0.5964], ["Mo", "2a", 0.3738, 0, 0.2241], ["Mo", "2a", 0.7841, 0, 0.3843], ["Si", "2a", 0.4434, 0, 0.6251], ["Si", "2a", 0.7112, 0, 0.974], ["C", "2a", 0.5818, 0, 0.3152]], "relaxed_in": "r²SCAN", "starting_structure": "a calculated one from the Open Quantum Materials Database"}, "values": {"mean_charges_e": {"La": 1.46, "Y": 1.73, "Mo": 0.3, "Si": -1.05, "C": -1.69}, "mean_basin_volumes_Å3": {"La": 20.9, "Y": 15.6, "Mo": 17.8, "Si": 21.7, "C": 14.5}}, "ground_state": {"method": "r²SCAN", "program": "our DFT code", "energy_above_hull_meV_per_atom": 16, "magnetic_order": "none"}, "run_times": {"this_property": ["Our DFT code, r²SCAN single point with Bader charges (7 atoms, 756 k-points): 16 s on 16 vCPUs (AMD EPYC)."]}}